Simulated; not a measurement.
{"property": "adsorption energy", "adsorbate": "pyridine", "adsorbate_name": "pyridine", "adsorbate_formula": "C5H5N", "surface": "bare TaC(100)", "series": ["Adsorption of pyridine on the bare (100) faces of cubic nitrides and carbides, changing the compound"], "definition": "The energy of the slab with one adsorbate, less those of the relaxed clean slab and the free adsorbate, so that a negative one means binding. It has no zero-point, thermal or spin–orbit term.", "method": "Plane-wave PAW DFT, with a dipole correction and Gaussian smearing of 0.2 eV, extrapolated to none. r²SCAN+rVV10 relaxed the slabs at a cutoff of 570 eV with a shifted 3×3 mesh, and their energies are single points with a shifted 4×4 mesh. rev-vdW-DF2 and vdW-DF2 each relaxed the lowest structure and its references again, with no search of its own (so a looser form may be lower in it) and with the slab scaled to its own lattice, at 510 eV (570 for vdW-DF2). The free adsorbate is in a box, at Γ with 0.01 eV of smearing, relaxed from a conformer that the learned potential OrbMol chose. The DFT code's cutoffs are the middle of a smooth edge, and its single points have its search for lower electronic states. The slab's runs have no spin.", "slab": "The slab was cut from the bulk crystal, with 4 atomic layers. The lowest 2 are held at the bulk's places. Its cell has 52 Ta and 52 C, and one adsorbate on one side, which is 0.78 per nm².", "search": "The learned potential PET-MAD with D3 and another learned potential proposed poses from 240 starts and 64 further moves. DFT took a few steps in 10 trials, and went on to relax 5. The search was for the whole molecule, and didn't look for its reactions, whose products may lie much lower. Starts were put in contact, so a barrier may lie between the gas and a structure here.", "known_errors": "Against 5 measured energies of small molecules on RuO₂, IrO₂ and TiN, r²SCAN+rVV10 failed our check. It missed them by 0.47 eV on average (41% of their mean), mostly binding too strongly. The other methods' errors in the energies were 31% in rev-vdW-DF2, 17% in vdW-DF2 and 36% in RPBE. Against the RPA on its own structures, on Cu, Ru, Mo and TiN, r²SCAN+rVV10 bound molecules more strongly by 0.42 eV on average (44%, in 38 cases), and atoms and radicals by 0.45 eV (12%, in 17). rev-vdW-DF2 did so by 21% and 13%. In 70 random cases, two searches that were at least as thorough as this one differed by over 0.05 eV in five (by up to 1.2 eV, or about 50%), and in a sixth only one of them found a minimum with the molecule whole. So a lower structure is missed in a few per cent or more. In 25 cases, 1.3 to 2 times the area moved the energy by 0.02 eV on average (1%), and 0.19 at most. On ten metallic faces two more held layers moved CO's and O's energies by 0.06 eV on average (2%), and by 0.13 at most.", "adsorption_energy_eV": {"r²SCAN+rVV10": -1.41, "rev-vdW-DF2": -1.3, "vdW-DF2": -1.1}, "agreement": "The 3 functionals agree on the sign. They span 0.31 eV, or 22% of r²SCAN+rVV10's value.", "log10_of_the_desorption_rate_per_s": {"about": "Only an estimate, which takes the binding energy for the barrier. Its prefactor of 1e16 per second is assumed, and could be off by two or three powers of ten. Each 0.1 eV of error in the energy is about another, and r²SCAN+rVV10 mostly binds too strongly, so the true rate is probably higher, and may lie outside the range. A reaction may come first.", "150 °C": {"r²SCAN+rVV10": -1, "range_over_the_functionals": [-1, 3]}, "300 °C": {"r²SCAN+rVV10": 4, "range_over_the_functionals": [4, 6]}}, "in_r²SCAN+rVV10": {"geometry": {"about": "A bond here is a distance within 0.4 Å of the sum of two covalent radii, or 0.3 Å with H.", "binding": "Its N is bonded to 1 Ta of the surface.", "bonds_to_the_surface": {"adsorbate N (which had bonds to 2 C) to surface Ta (which had 5 C among its neighbours)": {"ang": [2.33], "bond_index_ICOBI": [0.39]}}, "height_of_its_lowest_N_over_the_outermost_C_and_Ta_ang": 2.35, "its_most_changed_bonds_free_and_adsorbed_ang": {"C–N": [[1.334, 1.347], [1.334, 1.347]]}, "angles_free_and_adsorbed_deg": {"at its bonded N": [[117.1], [117.3]]}, "largest_move_in_the_slab_but_for_H_ang": {"Ta": 0.11}, "shortest_distance_to_its_periodic_images_ang": 7.46}, "parts_of_the_energy_eV": {"straining_the_slab": 0.16, "straining_the_adsorbate": 0.02, "joining_the_two_in_those_shapes": -1.59}, "rVV10's_term_within_the_whole_eV": -0.36, "bader_charges_e": {"net_on_the_adsorbate's_atoms": -0.06, "at_its_closest_bonds_before_and_after": {"adsorbate N (which had bonds to 2 C)": [-1.24, -1.34], "surface Ta (which had 5 C among its neighbours)": [1.98, 2.09]}}, "dipole_of_the_free_adsorbate_debye": 2.27, "work_function_clean_and_covered_eV": [3.62, 2.78], "d_band_centre_of_the_clean_site_from_the_fermi_level_eV": {"Ta": 0.38}, "other_relaxed_structures": [{"binding": "Its N is bonded to 1 Ta of the surface; 5 of its C are each bonded to 1 Ta of the surface.", "closest_bonds": ["adsorbate N (which had bonds to 2 C) to surface Ta (which had 5 C among its neighbours), 2.15 Å", "adsorbate C (which had bonds to 2 C and 1 H) to surface Ta (which had 5 C among its neighbours), 2.33 Å"], "energy_from_the_same_zero_eV": -1.31}], "structure": {"about": "In Å, from the slab's nearest atom, with z along the outward normal.", "cell_ang": [[11.354, 0.0, 0.0], [0.0, 11.354, 0.0], [0.0, 0.0, 28.0]], "adsorbate": ["C -0.01 0.03 5.13", "C -1.12 -0.39 4.42", "C -1.08 -0.38 3.03", "N 0.00 0.01 2.33", "C 1.08 0.40 3.03", "C 1.11 0.43 4.41", "H -0.01 0.04 6.21", "H -2.03 -0.71 4.91", "H -1.94 -0.69 2.44", "H 1.94 0.70 2.44", "H 2.01 0.77 4.91"], "nearest_atoms_of_the_slab": ["Ta 0.00 0.00 0.00", "C -2.20 -0.44 0.06", "C 2.19 0.44 0.06", "C -0.44 2.20 0.07", "C 0.44 -2.20 0.07", "Ta 1.75 2.63 -0.11", "Ta -1.76 -2.63 -0.11", "Ta -4.37 -0.87 -0.11", "Ta 4.37 0.87 -0.11", "Ta -2.63 1.76 -0.11", "Ta 2.63 -1.76 -0.11", "C 3.93 3.06 0.07", "C -3.93 -3.06 0.07"]}}, "as_the_other_functionals_relaxed_it": {"rev-vdW-DF2": {"lattice_longer_by_percent": 0.2, "bond_from_its_N_to_Ta_ang": 2.34}, "vdW-DF2": {"lattice_longer_by_percent": 2.3, "bond_from_its_N_to_Ta_ang": 2.41}}, "orbital_levels_from_the_vacuum_eV": {"about": "An empty level within 1.2 eV of the vacuum is left out.", "r²SCAN+rVV10": {"free_adsorbate": {"highest_filled": -6.22, "lowest_empty": -1.66}}}, "runs_below": "They are those on the slab with its adsorbate, and any that ran out of memory. The references' had like inputs, and are left out with their warnings. The first steps were stopped after six on purpose, which the DFT code can call a failure.", "run_times": ["run in the DFT code that needed more memory, 14 runs: 183 to 768 s each on 8 vCPUs (AMD EPYC, Intel Xeon).", "relaxations with a learned potential, and not DFT (115 atoms): 32 s on one shared H100.", "search for poses with the learned potential PET-MAD-S 1.6.0 and D3 (115 atoms): 975 s on 16 vCPUs (AMD EPYC).", "r²SCAN+rVV10 first steps from several poses in the DFT code, 3 runs (115 atoms): 1,460 to 2,678 s each on 16 vCPUs (AMD EPYC, Intel Xeon).", "r²SCAN+rVV10 relaxation, 5 runs (115 atoms): 351 to 1,416 s each on 16 vCPUs (AMD EPYC, Intel Xeon).", "run in the DFT code that needed more memory, 2 runs: 918 to 1,118 s each on 16 vCPUs (AMD EPYC).", "r²SCAN+rVV10 single point (115 atoms): 1,509 s on 32 vCPUs (Intel Xeon).", "r²SCAN+rVV10 single point (115 atoms): 510 s on 16 vCPUs (AMD EPYC).", "rev-vdW-DF2 relaxation (115 atoms): 768 s on 16 vCPUs (AMD EPYC).", "rev-vdW-DF2 single point (115 atoms): 393 s on 16 vCPUs (Intel Xeon).", "vdW-DF2 relaxation (115 atoms): 3,050 s on 16 vCPUs (Intel Xeon).", "vdW-DF2 single point (115 atoms): 453 s on 16 vCPUs (Intel Xeon)."]}